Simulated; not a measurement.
{"material": "amorphous C₈₁Si₁₉ at 2.140 g/cm³", "nominal_atomic_percent": {"C": 81.0, "Si": 19.0}, "how_its_cells_were_made": "Learned potentials (NEPs) cooled 6 melts of about 100 atoms (starting temperature 4000 to 4300 K) at 35 to 150 K/ps, at the stated density. Of several coolings of each, the amorphous one of lowest energy was annealed by the learned potential PET-MAD. The amorphous ones were 4 from NEP89. VASP, in r²SCAN+rVV10 without spin, then relaxed each glass's atoms at 0 K. Springs hindered gas molecules from forming while it was hot. The density is an input. So fast a quench leaves far more dangling bonds than a real film has, and the composition may really crystallise or unmix.", "cell": "Number 1 of 4. One cell's values scatter about the glass's.", "atoms_in_the_cell": {"C": 81, "Si": 19}, "structure": {"method": "A learned potential's quench, last relaxed in r²SCAN+rVV10 by our DFT code.", "cubic_cell_side_angstrom": 10.534, "positions_angstrom": {"C": [[1.04, 9.77, 9.54], [2.43, 8.42, 1.42], [1.88, 1.87, 5.91], [2.29, 5.88, 0.86], [1.96, 5.44, 6.91], [3.43, 0.14, 2.76], [9.05, 0.98, 2.74], [8.55, 7.62, 10.32], [5.69, 10.49, 9.04], [1.6, 3.98, 6.78], [3.03, 5.23, 1.93], [10.24, 0.84, 5.5], [9.27, 2.4, 7.65], [1.38, 7.61, 5.91], [9.0, 7.79, 4.97], [7.38, 5.6, 4.11], [1.71, 5.25, 10.14], [7.03, 4.35, 2.01], [7.51, 10.21, 0.48], [1.86, 7.26, 0.78], [2.2, 1.72, 9.0], [4.11, 0.32, 4.99], [3.13, 5.87, 3.24], [4.47, 0.41, 8.49], [3.09, 9.7, 4.93], [6.05, 10.45, 10.46], [3.28, 7.47, 8.71], [8.92, 10.36, 3.47], [6.87, 10.4, 8.15], [10.44, 2.71, 1.98], [8.21, 9.19, 2.94], [0.51, 6.16, 9.79], [7.81, 9.12, 1.56], [3.9, 1.14, 0.32], [7.68, 5.68, 5.58], [6.95, 4.97, 6.65], [4.3, 0.85, 3.69], [0.79, 7.4, 10.41], [3.65, 3.91, 1.82], [6.67, 0.31, 6.87], [7.04, 4.35, 3.41], [9.86, 8.92, 5.29], [2.92, 9.57, 3.44], [1.28, 3.08, 5.62], [5.29, 0.75, 0.7], [0.88, 6.44, 6.46], [9.36, 8.69, 9.69], [7.62, 6.7, 1.86], [0.06, 3.02, 0.72], [9.36, 1.4, 8.93], [2.9, 7.21, 3.6], [9.26, 1.83, 6.24], [2.66, 8.36, 2.81], [3.24, 0.22, 1.37], [3.57, 5.06, 4.35], [9.67, 5.16, 7.81], [7.72, 3.92, 9.8], [2.69, 9.61, 0.75], [9.85, 5.92, 9.08], [7.63, 6.76, 3.28], [2.55, 9.76, 9.8], [0.71, 8.81, 5.6], [4.19, 3.21, 2.93], [1.64, 9.95, 5.45], [5.17, 1.99, 3.03], [9.4, 10.27, 4.87], [7.9, 7.82, 1.03], [8.68, 6.31, 9.85], [8.2, 7.98, 3.8], [5.94, 1.56, 1.73], [3.3, 0.64, 9.46], [7.88, 5.27, 10.42], [5.42, 4.65, 6.76], [9.99, 6.12, 6.66], [0.2, 8.64, 9.87], [7.46, 5.46, 1.23], [9.86, 2.18, 3.05], [3.11, 8.61, 9.11], [1.15, 0.66, 5.66], [4.0, 3.76, 4.23], [8.93, 6.54, 5.78]], "Si": [[3.18, 7.8, 5.36], [8.08, 4.09, 7.89], [7.82, 1.21, 1.43], [4.07, 3.12, 0.16], [6.59, 2.62, 4.21], [6.37, 3.24, 0.67], [4.42, 4.08, 8.41], [8.93, 2.6, 10.41], [3.87, 5.74, 6.06], [7.8, 0.9, 5.55], [2.79, 2.64, 7.43], [1.36, 3.34, 9.97], [2.81, 5.73, 8.6], [4.99, 3.11, 5.74], [4.88, 0.85, 6.66], [0.58, 0.8, 9.0], [0.17, 3.65, 7.95], [8.4, 10.24, 9.3], [10.18, 2.66, 4.81]]}}, "density": {"method": "It's an input.", "g_per_cm3": 2.14}, "pressure": {"method": "The static pressure at that density, in r²SCAN+rVV10 by our DFT code.", "known_error": "It was within 1.5 GPa of VASP's in 19 films. It depends on the quench, and isn't a prediction of a deposited film's stress.", "gpa": -3.9}, "thermal_conductivity": {"method": "Calculated by the harmonic theory of Allen and Feldman, in r²SCAN+rVV10 without spin, by our plane-wave PAW DFT code. That relaxed the cell's atoms again at its volume, to 0.003 eV/Å, and found its force constants by perturbation theory, at 500 eV and the k-point (¼, ¼, ¼). They were interpolated to 4×4×4 wavevectors. The long-ranged forces of the Born charges are left out in this cell, where the filled and empty levels at that k-point, which may be a defect's, lie within 0.5 eV, and the levels there are smeared by 0.05 eV. A mode's diffusivity sums its couplings to the others by the heat flux, and we gave that sum's delta function a Gaussian's standard deviation of 2.2 meV, which is four spacings of the lower half of the modes. The modes have Bose–Einstein statistics, and the structure is frozen at every temperature. Anharmonicity, the long free paths of sound waves, any electrons' heat and a film's interfaces are left out.", "known_error": "It failed its check, and can read far too low. For 17 films of silicon nitride, silicon and carbon at room temperature, it gave a median 0.7 of the measured value, and 0.4 to 1.0 for eight in ten. It told them apart no better than one constant does. Hydrogenated silicon came out at a third of the measured value, and a bulk diamond-like carbon at under a tenth. Three carbon films read 0.8 to 1.5 at room temperature, and 0.4 to 0.9 at 100 K.", "cautions": ["Some of these results are doubtful; see the notes after them."], "at_300_k_w_per_m_k": 1.03, "along_x_y_and_z_at_300_k_w_per_m_k": [0.743, 1.27, 1.09], "by_temperature_w_per_m_k": {"100 K": 0.375, "150 K": 0.607, "200 K": 0.79, "250 K": 0.929, "300 K": 1.03, "400 K": 1.18, "500 K": 1.26, "600 K": 1.31}, "notes_on_the_results": {"cautions": ["In this cell, halving or doubling the Gaussian changes the value at 100 K by 14%."]}}, "notes_on_the_results": {"remarks": ["2 of the 6 melts ended with crystallites or stacked layers, and are left out."]}, "run_times": ["r²SCAN+rVV10 relaxation, perturbation theory and Allen–Feldman sums in our DFT code (100 atoms): 465 s on 16 vCPUs (AMD EPYC)."]}